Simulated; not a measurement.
{"formula": "Zn2SnSiN4", "space_group": "Pmn2_1", "property": "infrared spectrum", "method": {"name": "r²SCAN, from the harmonic vibrations at Γ and the Born charges", "program": "dft", "known_error": "In our tests of r²SCAN on 200 measured infrared and Raman lines of 41 crystals, half of the frequencies were within 1.6% and nine in ten within 7%, soft ones worst, but no intensity was compared with a measurement."}, "notes": ["By symmetry, the optical modes are 10A2, seen in Raman spectra alone; and 13A1 + 9B1 + 13B2, seen in both Raman and infrared spectra.", "Only a few kinds of bond are examined in naming a mode's motion, so it may also stretch others.", "The lines are at their harmonic, transverse frequencies. Stability away from Γ wasn't calculated. Intensities are areas, averaged over directions and for a mole of the formula as it's written. A relative one has the largest as 100, and is null where symmetry forbids the line. Brackets give the direction of the field that is absorbed. Only the main shares of the kinetic energy are given.", "The values leave out spin–orbit coupling.", "The remaining notes are on the crystal's structure and ground state.", "The gap in r²SCAN is typically 20 to 30% too narrow, by our tests."], "values": {"infrared_active_lines": 35, "strongest_line_cm-1": 766, "its_intensity_km_per_mol": 1318, "total_intensity_km_per_mol": 7536, "highest_polar_longitudinal_frequency_cm-1": 893, "lines": [{"frequency_cm-1": 119, "symmetry": "A1 (∥ c)", "relative_intensity": 0, "raman_active": true, "kinetic_energy": "Sn 54%, Zn 37%"}, {"frequency_cm-1": 120, "symmetry": "A2", "relative_intensity": null, "raman_active": true, "kinetic_energy": "Zn 53%, Sn 34%"}, {"frequency_cm-1": 122, "symmetry": "A2", "relative_intensity": null, "raman_active": true, "kinetic_energy": "Sn 44%, Zn 42%"}, {"frequency_cm-1": 141, "symmetry": "B2 (∥ b)", "relative_intensity": 0, "raman_active": true, "kinetic_energy": "Sn 67%, Zn 28%"}, {"frequency_cm-1": 154, "symmetry": "B1 (∥ a)", "relative_intensity": 0, "raman_active": true, "kinetic_energy": "Zn 53%, Sn 40%"}, {"frequency_cm-1": 154, "symmetry": "A2", "relative_intensity": null, "raman_active": true, "kinetic_energy": "Zn 93%"}, {"frequency_cm-1": 172, "symmetry": "B1 (∥ a)", "relative_intensity": 0, "raman_active": true, "kinetic_energy": "Zn 93%"}, {"frequency_cm-1": 175, "symmetry": "A1 (∥ c)", "relative_intensity": 0, "raman_active": true, "kinetic_energy": "Zn 64%, Sn 25%"}, {"frequency_cm-1": 190, "symmetry": "A2", "relative_intensity": null, "raman_active": true, "kinetic_energy": "Zn 97%"}, {"frequency_cm-1": 193, "symmetry": "B1 (∥ a)", "relative_intensity": 0, "raman_active": true, "kinetic_energy": "Zn 95%"}, {"frequency_cm-1": 193, "symmetry": "B2 (∥ b)", "relative_intensity": 0, "raman_active": true, "kinetic_energy": "Zn 62%, Sn 19%"}, {"frequency_cm-1": 198, "symmetry": "A1 (∥ c)", "relative_intensity": 0, "raman_active": true, "kinetic_energy": "Zn 64%, Sn 32%"}, {"frequency_cm-1": 202, "symmetry": "B2 (∥ b)", "relative_intensity": 0, "raman_active": true, "kinetic_energy": "Zn 79%, Sn 17%"}, {"frequency_cm-1": 213, "symmetry": "A1 (∥ c)", "relative_intensity": 0, "raman_active": true, "kinetic_energy": "Zn 61%, Sn 30%"}, {"frequency_cm-1": 224, "symmetry": "B2 (∥ b)", "relative_intensity": 0, "raman_active": true, "kinetic_energy": "Zn 54%, Sn 41%"}, {"frequency_cm-1": 341, "symmetry": "B2 (∥ b)", "relative_intensity": 33, "raman_active": true, "kinetic_energy": "Si 40%, N 33%, Zn 23%", "motion": "shifts SiN₄ groups"}, {"frequency_cm-1": 346, "symmetry": "A1 (∥ c)", "relative_intensity": 41, "raman_active": true, "kinetic_energy": "N 38%, Si 36%", "motion": "shifts SiN₄ groups"}, {"frequency_cm-1": 358, "symmetry": "B1 (∥ a)", "relative_intensity": 44, "raman_active": true, "kinetic_energy": "N 48%, Si 27%", "motion": "shifts SiN₄ groups"}, {"frequency_cm-1": 359, "symmetry": "A1 (∥ c)", "relative_intensity": 2, "raman_active": true, "kinetic_energy": "Si 46%, N 34%, Zn 18%", "motion": "shifts SiN₄ groups"}, {"frequency_cm-1": 376, "symmetry": "A2", "relative_intensity": null, "raman_active": true, "kinetic_energy": "Si 48%, N 42%", "motion": "shifts SiN₄ groups"}, {"frequency_cm-1": 399, "symmetry": "B2 (∥ b)", "relative_intensity": 0, "raman_active": true, "kinetic_energy": "Si 44%, N 37%", "motion": "shifts SiN₄ groups"}, {"frequency_cm-1": 419, "symmetry": "A2", "relative_intensity": null, "raman_active": true, "kinetic_energy": "N 88%", "motion": "turns SiN₄ groups"}, {"frequency_cm-1": 499, "symmetry": "B1 (∥ a)", "relative_intensity": 14, "raman_active": true, "kinetic_energy": "N 75%, Si 20%", "motion": "stretches Zn–N"}, {"frequency_cm-1": 502, "symmetry": "A2", "relative_intensity": null, "raman_active": true, "kinetic_energy": "N 95%", "motion": "bends SiN₄ groups"}, {"frequency_cm-1": 505, "symmetry": "A1 (∥ c)", "relative_intensity": 16, "raman_active": true, "kinetic_energy": "N 85%", "motion": "turns SiN₄ groups"}, {"frequency_cm-1": 506, "symmetry": "B1 (∥ a)", "relative_intensity": 5, "raman_active": true, "kinetic_energy": "N 92%", "motion": "turns SiN₄ groups"}, {"frequency_cm-1": 512, "symmetry": "B2 (∥ b)", "relative_intensity": 6, "raman_active": true, "kinetic_energy": "N 91%", "motion": "turns SiN₄ groups"}, {"frequency_cm-1": 563, "symmetry": "B1 (∥ a)", "relative_intensity": 0, "raman_active": true, "kinetic_energy": "N 96%", "motion": "bends SiN₄ groups"}, {"frequency_cm-1": 565, "symmetry": "A2", "relative_intensity": null, "raman_active": true, "kinetic_energy": "N 91%", "motion": "turns SiN₄ groups"}, {"frequency_cm-1": 579, "symmetry": "B1 (∥ a)", "relative_intensity": 33, "raman_active": true, "kinetic_energy": "N 92%", "motion": "stretches Sn–N and Zn–N"}, {"frequency_cm-1": 584, "symmetry": "A1 (∥ c)", "relative_intensity": 65, "raman_active": true, "kinetic_energy": "N 77%, Si 21%", "motion": "bends SiN₄ groups"}, {"frequency_cm-1": 592, "symmetry": "B2 (∥ b)", "relative_intensity": 27, "raman_active": true, "kinetic_energy": "N 84%", "motion": "bends SiN₄ groups"}, {"frequency_cm-1": 603, "symmetry": "A1 (∥ c)", "relative_intensity": 0, "raman_active": true, "kinetic_energy": "N 92%", "motion": "bends SiN₄ groups"}, {"frequency_cm-1": 614, "symmetry": "B2 (∥ b)", "relative_intensity": 31, "raman_active": true, "kinetic_energy": "N 85%", "motion": "bends SiN₄ groups"}, {"frequency_cm-1": 616, "symmetry": "A2", "relative_intensity": null, "raman_active": true, "kinetic_energy": "N 92%", "motion": "bends SiN₄ groups"}, {"frequency_cm-1": 639, "symmetry": "B2 (∥ b)", "relative_intensity": 18, "raman_active": true, "kinetic_energy": "N 92%", "motion": "bends SiN₄ groups"}, {"frequency_cm-1": 654, "symmetry": "A1 (∥ c)", "relative_intensity": 0, "raman_active": true, "kinetic_energy": "N 87%", "motion": "bends SiN₄ groups"}, {"frequency_cm-1": 766, "symmetry": "B1 (∥ a)", "relative_intensity": 100, "raman_active": true, "kinetic_energy": "N 69%, Si 31%", "motion": "stretches Si–N antisymmetrically"}, {"frequency_cm-1": 776, "symmetry": "A1 (∥ c)", "relative_intensity": 11, "raman_active": true, "kinetic_energy": "N 80%, Si 19%", "motion": "stretches Si–N antisymmetrically"}, {"frequency_cm-1": 780, "symmetry": "A2", "relative_intensity": null, "raman_active": true, "kinetic_energy": "N 65%, Si 35%", "motion": "stretches Si–N antisymmetrically"}, {"frequency_cm-1": 792, "symmetry": "A1 (∥ c)", "relative_intensity": 1, "raman_active": true, "kinetic_energy": "N 91%", "motion": "stretches Si–N"}, {"frequency_cm-1": 792, "symmetry": "B2 (∥ b)", "relative_intensity": 29, "raman_active": true, "kinetic_energy": "N 81%, Si 19%", "motion": "stretches Si–N"}, {"frequency_cm-1": 813, "symmetry": "B2 (∥ b)", "relative_intensity": 7, "raman_active": true, "kinetic_energy": "N 90%", "motion": "stretches Si–N"}, {"frequency_cm-1": 816, "symmetry": "A1 (∥ c)", "relative_intensity": 68, "raman_active": true, "kinetic_energy": "N 78%, Si 22%", "motion": "stretches Si–N antisymmetrically"}, {"frequency_cm-1": 832, "symmetry": "B2 (∥ b)", "relative_intensity": 20, "raman_active": true, "kinetic_energy": "N 71%, Si 29%", "motion": "stretches Si–N antisymmetrically"}]}, "structure": {"cell": {"a": 6.348, "b": 5.623, "c": 5.256}, "sites": [["Zn", "4b", 0.2486, 0.1654, 0], ["Sn", "2a", 0, 0.347, 0.5001], ["Si", "2a", 0, 0.6733, 0.0013], ["N", "2a", 0, 0.3771, 0.8934], ["N", "2a", 0, 0.6765, 0.3331], ["N", "4b", 0.2246, 0.8224, 0.8881]], "relaxed_in": "r²SCAN", "starting_structure": "a calculated one from the Alexandria database"}, "ground_state": {"method": "r²SCAN", "program": "dft", "energy_above_hull_meV_per_atom": 21, "magnetic_order": "none"}, "notes_on_the_results": {"notes": ["The Born charges, as means over directions and each element's atoms, are 2.00 for Zn, 3.48 for Sn, 3.03 for Si and −2.63 for N. A line's dipole needn't follow from the mean Born charges, since their principal values run from −3.34 to −2.27 for N."]}, "run_times": {"this_property": ["r²SCAN DFPT Γ-point phonons, permittivity and Born charges with their ground state (16 atoms, 96 k-points, further k-points of its own for the field's response): 69 s on 16 vCPUs (AMD EPYC)."]}}